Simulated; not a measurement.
{"formula": "CaLaAl3O7", "space_group": "P2_1", "property": "second-order optical susceptibility", "method": {"name": "r²SCAN perturbation theory to third order, for the electrons at low frequency with the ions held", "program": "The DFT code, with our own scripts for the figures over directions", "known_error": "In our tests on 17 crystals with gaps over 1.5 eV in r²SCAN, a main entry was typically 15% from the one measured with infrared light and at worst 3 times it, in NaNO₂, and small entries were far rougher."}, "notes": ["The response has local fields but no excitons, and keeps r²SCAN's own gap, which is about 5.1 eV on its k-mesh, though a mesh can miss the band edges.", "d is half of χ⁽²⁾, in Voigt's notation with x, y and z along a, b and c. Symmetry, and Kleinman's at low frequency, gives the entries that aren't listed, and all change sign in the inverted crystal.", "A powder's d is Kurtz and Perry's root mean square over orientations, which ignores phase matching. The largest d is a size, without its sign.", "Miller's ratio is the powder's d over the cube of the mean linear susceptibility.", "The remaining notes are on the crystal's structure and ground state.", "The gap in r²SCAN is typically 20 to 30% too narrow, by our tests."], "structure": {"cell": {"a": 5.158, "b": 7.807, "c": 7.796, "beta": 90.33}, "sites": [["Ca", "2a", 0.0209, 0, 0.4196], ["La", "2a", 0.0043, 0.6762, 0.0959], ["Al", "2a", 0.4636, 0.194, 0.5991], ["Al", "2a", 0.4579, 0.4813, 0.8853], ["Al", "2a", 0.5007, 0.8364, 0.757], ["O", "2a", 0.2064, 0.9734, 0.1057], ["O", "2a", 0.2004, 0.6922, 0.3877], ["O", "2a", 0.3109, 1.0043, 0.6728], ["O", "2a", 0.298, 0.4148, 0.0762], ["O", "2a", 0.3174, 0.233, 0.4002], ["O", "2a", 0.3061, 0.6799, 0.8534], ["O", "2a", 0.3183, 0.3487, 0.7311]], "relaxed_in": "r²SCAN", "starting_structure": "a calculated one from the Materials Project"}, "values": {"powder_d_pm_per_V": 0.33, "largest_d_with_pump_and_harmonic_polarised_alike_pm_per_V": 0.43, "light_polarised_for_that_d": "at θ = 45° from z and φ = 45° from x", "d_pm_per_V": {"d22": 0.39, "d14": -0.32, "d23": -0.2, "d16": 0.02}, "refractive_indices_for_light_polarised": {"at θ = 81° from z and φ = 0° from x": 1.762, "at θ = 9° from z and φ = 180° from x": 1.769, "along b": 1.773}, "miller_ratio_pm_per_V": 0.034}, "ground_state": {"method": "r²SCAN", "program": "dft", "energy_above_hull_meV_per_atom": 10, "magnetic_order": "none"}, "run_times": {"this_property": ["r²SCAN DFPT Raman tensors and χ⁽²⁾ with their ground state (24 atoms, 12 k-points, 36-point k-mesh for the density and further k-points of its own for the field's response): 63 s on 16 vCPUs (AMD EPYC)."]}}